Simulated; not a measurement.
{"formula": "NdFe3(BO3)4", "space_group": "R32", "property": "electronic permittivity and Born charges", "method": {"name": "HSE06 perturbation theory, with the ions held, on the structure from r²SCAN+U (U = 2.5 eV on Fe), in its magnetic order", "program": "our DFT code", "known_error": "In our tests of HSE06 on 15 magnetic insulators, beside four in which it gave no value or didn't finish, the electronic permittivity was typically 6% from the measured one, and no crystal's mean error was much over 10%, except in two compounds of Eu, whose values were 20 and 51% too high, but no tested crystal had 4f in the core."}, "notes": ["The indices and the reflectance, at normal incidence, hold well below the gap and above the vibrations, and the polarisability is by Clausius and Mossotti's relation. A single permittivity is a mean over directions, and the single index and the reflectance follow from the mean electronic permittivity. The principal indices are listed lowest first, and the birefringence is their spread.", "Tensors have x along a and y in the plane of a and b, and a Born tensor is that of the atom at its site's listed position, with a row for each direction of the field. An element's sites are numbered in the structure's order.", "The structure's stability wasn't tested in HSE06.", "The remaining notes are on the crystal's structure and ground state.", "Nd is calculated as trivalent, with its 4f electrons held in the core, so their moment and levels are left out. Its PAW file is pslibrary's, regenerated with an added f projector that was set by agreement with VASP.", "In our tests on oxides, the gap in r²SCAN with a U missed measured ones by 0.5 eV on average, and was about as often too wide as too narrow.", "r²SCAN+U can choose the wrong magnetic order, or give one to a crystal that really has none."], "values": {"electronic_permittivity": 3.87, "refractive_index": 1.97, "principal_refractive_indices": [1.912, 1.996, 1.996], "birefringence": 0.085, "reflectance_below_the_gap": 0.106, "electronic_polarisability_Å3_per_formula_unit": 23.8, "electronic_permittivity_tensor": [[3.98, 0, 0], [0, 3.98, 0], [0, 0, 3.65]], "born_charges_e": [{"site": "Nd", "mean": 4.05, "tensor": [[4.02, 0, 0], [0, 4.02, 0], [0, 0, 4.12]]}, {"site": "Fe", "mean": 3.87, "tensor": [[3.79, 0, 0], [0, 3.76, 0.06], [0, 0, 4.05]]}, {"site": "B1", "mean": 2.62, "tensor": [[3.58, 0, 0], [0, 3.58, 0], [0, 0, 0.7]]}, {"site": "B2", "mean": 2.48, "tensor": [[3.23, 0, 0], [0, 3.23, 0.18], [0, 0.37, 0.97]]}, {"site": "O1", "mean": -2.14, "tensor": [[-3.12, 0, 0], [0, -1.67, -0.31], [0, -0.37, -1.64]]}, {"site": "O2", "mean": -2.16, "tensor": [[-3.24, 0, 0], [0, -1.6, -0.56], [0, -0.5, -1.65]]}, {"site": "O3", "mean": -2.13, "tensor": [[-2.92, -0.22, -0.45], [-0.16, -1.8, -0.6], [-0.41, -0.53, -1.67]]}]}, "structure": {"cell": {"a": 9.614, "c": 7.643}, "sites": [["Nd", "3a", 0, 0, 0], ["Fe", "9d", 0.5497, 0, 0], ["B", "3b", 0, 0, 0.5], ["B", "9e", 0.4472, 0, 0.5], ["O", "9e", 0.5906, 0, 0.5], ["O", "9e", 0.8564, 0, 0.5], ["O", "18f", 0.0249, 0.214, 0.1854]], "relaxed_in": "r²SCAN+U (U = 2.5 eV on Fe)", "starting_structure": "a measured one from the Crystallography Open Database"}, "ground_state": {"method": "r²SCAN+U", "program": "our DFT code", "energy_above_hull_meV_per_atom": 15, "magnetic_order_without_4f_moments": "antiferromagnetic"}, "run_times": {"this_property": ["Our DFT code, HSE06 single point (40 atoms, 3×3×3 k-mesh, spin-polarised): 5.8 min on 16 vCPUs (AMD EPYC).", "Our DFT code, HSE06 DFPT permittivity and Born charges with their ground state (40 atoms, 3×3×3 k-mesh, spin-polarised): 27 min on 32 vCPUs (AMD EPYC).", "Together these used 16 vCPU-hours."]}}